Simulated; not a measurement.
{"formula": "Zn6Sb", "space_group": "P4/mmm", "property": "Mössbauer parameters", "of": {"nucleus": "121Sb"}, "method": {"name": "r²SCAN", "program": "dft", "known_error": "In our tests its isomer shifts missed 16 measured ones by 0.5 mm/s on average, and its quadrupole couplings missed 83 measured ones of various elements, three of them Sb's, by 10% in the median."}, "notes": ["The parameters are for atoms at rest. Velocities are for the γ ray of 37.13 keV. The coupling is eQVzz, for the ground level's tabulated quadrupole moment Q of −543 mb (Stone, IAEA, INDC(NDS)-0833, 2021).", "The isomer shift is against InSb, from the density at the nucleus by a straight line that is fitted to the measured shifts of 16 sites. In our tests that line put InSb itself at +0.47 mm/s, and not at zero. How well it ranks similar crystals hasn't been tested.", "Spin–orbit coupling is left out, which can move the gradients at and beside Sb. In our tests it moved some heavy elements' by next to nothing, and Bi's in Bi₂Se₃ by over half."], "values": {"sites": {"Sb": {"isomer_shift_mm_per_s": -1.19, "quadrupole_coupling_mm_per_s": -6.57, "Vzz_1e21_V_per_m2": 15.0, "asymmetry": 0, "Vzz_axis": "along c"}}}, "structure": {"cell": {"a": 3.991, "c": 7.62}, "sites": [["Zn", "1a", 0, 0, 0], ["Zn", "1c", 0.5, 0.5, 0], ["Zn", "4i", 0, 0.5, 0.236], ["Sb", "1b", 0, 0, 0.5]], "relaxed_in": "r²SCAN", "starting_structure": "a calculated one from the Alexandria database"}, "ground_state": {"method": "r²SCAN", "program": "dft", "energy_above_hull_meV_per_atom": 93, "magnetic_order": "none"}, "notes_on_the_results": {"notes": ["By Löwdin's projections, Sb's valence shell holds 1.89 s and 4.33 p electrons, of which the p orbital along the axis of Vzz holds 1.39 electrons, and the two across it 1.47 each on average. These counts move charge from anions to cations, so they compare only between sites with like neighbours, and to about 0.03 electron. In our tests an imbalance of under 0.2 electron followed the gradient poorly. In a few test crystals an s electron was worth about −19 mm/s of shift, and a p electron +1."]}, "run_times": {"this_property": ["r²SCAN single point with electric field gradients (7 atoms, 3,150 k-points): 11 s on 16 vCPUs (AMD EPYC).", "r²SCAN single point with electric field gradients (7 atoms, 1,452 k-points): 21 s on 4 vCPUs (AMD EPYC).", "r²SCAN single point (7 atoms, 810 k-points): 19 s on 4 vCPUs (AMD EPYC).", "Together these used 5.6 vCPU-minutes."]}}